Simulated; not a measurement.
{"formula": "Rh2Al8Si", "space_group": "C2/m", "property": "plasma frequency and Fermi velocity", "method": {"name": "r²SCAN", "program": "The DFT code and BoltzTraP2 26.3.1", "known_error": "In our tests on 28 metals, its plasma frequencies missed the measured ones by 13% in the median and were mostly too high, most of all in the magnets Fe and FeSn, at 1.7 and 2.6 times the measured."}, "notes": ["BoltzTraP2 interpolated the bands from 1078 irreducible k-points. The sums over the Fermi surface are at 300 K, without spin–orbit coupling. The plasma frequency is Drude's, unscreened. All electrons are taken to have one mean free path λ, which isn't calculated. Correlations that make electrons heavier are left out."], "values": {"plasma_frequency_eV": 4.44, "rms_fermi_velocity_1e5_m_per_s": 7.16, "resistivity_times_mean_free_path_1e-16_ohm_m2": 19.6, "lowest_plasma_frequency_eV": 4.14, "highest_plasma_frequency_eV": 4.84, "resistivity_times_mean_free_path_along_best_axis_1e-16_ohm_m2": 16.8, "resistivity_times_mean_free_path_along_worst_axis_1e-16_ohm_m2": 24.5}, "structure": {"cell": {"a": 6.941, "b": 13.929, "c": 4.703, "beta": 132.56}, "sites": [["Rh", "4g", 0, 0.3424, 0], ["Al", "4h", 0, 0.1016, 0.5], ["Al", "4i", 0.4398, 0, 0.6899], ["Al", "8j", 0.2473, 0.3169, 0.7513], ["Si", "2a", 0, 0, 0]], "relaxed_in": "r²SCAN", "starting_structure": "a calculated one from the Alexandria database"}, "ground_state": {"method": "r²SCAN", "program": "dft", "energy_above_hull_meV_per_atom": 72, "magnetic_order": "none"}, "notes_on_the_results": {"notes": ["The plasma frequency is 4.84 eV at 7° from the normal to the bc plane, 4.31 along b and 4.14 at 7° from c, with a root mean square of 4.44. On their own k-mesh, these sums have 0.22 states per eV and atom at the Fermi level.", "The resistivity times λ is 16.8 × 10⁻¹⁶ Ω m² at 5° from the normal to the bc plane, 19.1 along b and 24.5 at 5° from c, with a harmonic mean of 19.6."]}, "run_times": {"this_property": ["r²SCAN single point with band energies, 5 runs (11 atoms, 288 k-points): from 8 s (bands at 154 k-points) to 15 s (bands at 1,078 k-points) on 16 vCPUs (AMD EPYC), summing to 55 s.", "BoltzTraP2, band interpolation and Boltzmann transport, 3 runs (11 atoms, 5 bands): from 12 s (154 irreducible k-points) to 19 s (1,078 irreducible k-points) on 4 vCPUs (AMD EPYC), summing to 45 s.", "Together these used 18 vCPU-minutes."]}}